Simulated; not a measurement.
{"formula": "NaBaHgAs", "space_group": "F-43m", "property": "relaxed structure and formation energy", "method": {"name": "r²SCAN+rVV10", "program": "dft"}, "notes": ["A learned potential took the relaxation's first steps, and DFT finished it. No distortion of lower symmetry was looked for, except any that an order of spins or orbitals brings, so the crystal may be unstable against one.", "The values with spin–orbit coupling rest on a further run, with no atom moved. All the others leave it out.", "The hull is built from a list of measured and predicted phases of these elements, in the same method. Most of those were relaxed by a learned potential and then loosely by DFT, which in a few left the potential's cell as it was.", "Our list of phases has no other structure of this formula, so none was compared.", "Without spin–orbit coupling, a narrow gap in r²SCAN+rVV10 of a compound of Sb, Te, Hg or Tl can be too wide as well as too narrow."], "structure": {"cell": {"a": 7.703}, "sites": [["Na", "4a", 0, 0, 0], ["Ba", "4b", 0.5, 0.5, 0.5], ["Hg", "4c", 0.25, 0.25, 0.25], ["As", "4d", 0.75, 0.75, 0.75]], "relaxed_in": "r²SCAN+rVV10", "before_relaxation": {"source": "a calculated one from the Alexandria database", "space_group": "F-43m", "cell": {"a": 7.827}, "sites": [["Na", "4a", 0, 0, 0], ["Ba", "4b", 0.5, 0.5, 0.5], ["Hg", "4c", 0.25, 0.25, 0.25], ["As", "4d", 0.75, 0.75, 0.75]]}}, "values": {"formation_energy_eV_per_atom": -0.772, "energy_above_hull_meV_per_atom": 67, "cohesive_energy_eV_per_atom": 2.56, "band_gap_eV": 0.97, "gap_is_direct": false, "least_direct_gap_eV": 1.27, "density_g_per_cm3": 6.33, "volume_Å3_per_atom": 28.57, "magnetic_order": "none", "formation_energy_with_spin_orbit_eV_per_atom": -0.77, "band_gap_with_spin_orbit_eV": 0.9, "least_direct_gap_with_spin_orbit_eV": 1.05, "dimensions_of_bonding": 3, "is_polar": false, "nearest_neighbours_Å": {"Ba–As": 3.34, "Na–Hg": 3.34}, "neighbours": {"Na": "4 Hg at 3.34 Å, 4 As at 3.34 Å and 6 Ba at 3.85 Å [NaAs₄ tetrahedron]", "Ba": "4 As at 3.34 Å, 4 Hg at 3.34 Å and 6 Na at 3.85 Å [BaAs₄ tetrahedron]", "Hg": "4 Na at 3.34 Å and 4 Ba at 3.34 Å", "As": "4 Ba at 3.34 Å and 4 Na at 3.34 Å"}, "lowest_mixture_of_other_formulas": [{"formula": "NaBaAs", "space_group": "P-62m", "share_of_atoms": 0.45, "formation_energy_eV_per_atom": -1.082, "structure_is_by_analogy": true}, {"formula": "NaHg2", "space_group": "P6/mmm", "share_of_atoms": 0.3, "formation_energy_eV_per_atom": -0.263, "structure_is_from": "the Materials Project"}, {"formula": "Ba2HgAs2", "space_group": "Cmc2_1", "share_of_atoms": 0.25, "formation_energy_eV_per_atom": -1.093, "structure_is_by_analogy": true}], "energy_above_that_mixture_meV_per_atom": 67}, "notes_on_the_results": {"notes": ["Through its 4 As, Na shares edges with 6 Ba, and corners with 12 Na (Na–As–Na 109°) and 4 Ba. Through its 4 As, Ba shares edges with 6 Na, and corners with 4 Na and 12 Ba (Ba–As–Ba 109°). That count leaves out Hg.", "The formation energy is relative to bcc Na, bcc Ba, solid Hg and grey As.", "No moments survive from a start with parallel spins.", "The band gap is indirect, from L to a point near k = (0.42, 0, 0). The least direct gap lies at L. Here k is in the reciprocal axes of the conventional cell."], "on_the_method": {"known_error": "On compounds with a large volume per atom in our tests, it missed measured formation enthalpies by 0.06 eV per atom and volumes by 1.7% on average. Its competing phases and elements may have used any of our builds. Put on one zero, their energies agreed within 0.13 meV per atom in nine of ten, but about one magnetic run in fifty ended in another state."}}, "run_times": {"relaxation_and_ground_state": ["The learned potential PET-MAD, first guess at the structure, which DFT may not use (4 atoms): 15 s on 4 vCPUs (AMD EPYC).", "r²SCAN+rVV10 single point, 3 runs (4 atoms): from 5 s (7×7×7 k-mesh) to 6 s (5×5×5 k-mesh, spin-polarised) on 4 vCPUs (Intel Xeon), summing to 16 s.", "r²SCAN+rVV10 relaxation (4 atoms, 5×5×5 k-mesh, 4 steps): 7 s on 4 vCPUs (Intel Xeon).", "r²SCAN+rVV10 single point with band energies, 4 runs (4 atoms, 5×5×5 k-mesh): from 5 s (bands at 25 k-points) to 7 s (bands at 34 k-points) on 4 vCPUs (Intel Xeon), summing to 23 s.", "r²SCAN+rVV10+SOC single point with band energies (4 atoms, 4×4×4 k-mesh, bands at 9 k-points): 9 s on 4 vCPUs (Intel Xeon).", "r²SCAN+rVV10+SOC single point with band energies (4 atoms, 4×4×4 k-mesh, with a search for the band edges over many further k-points): 31 s on 4 vCPUs (Intel Xeon).", "Together these used 6.7 vCPU-minutes."]}}